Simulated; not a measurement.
{"formula": "Sr2MnO4", "space_group": "P2_1/c", "property": "effective masses", "method": {"name": "r²SCAN+U without spin–orbit coupling or phonons, as the bare bands' conductivity masses, averaged over each edge's carriers at 300 K", "program": "The DFT code and BoltzTraP2 26.3.1"}, "notes": ["A carrier's mass is the harmonic mean over directions.", "The distance to the next band is the least at one k-point, among the states within 0.1 eV of the edge.", "The moments are held in their order, which a real crystal may have lost at 300 K. Another order, even of nearly the same energy, can halve or double a heavy mass.", "Values are capped at 50 mₑ. A heavier mass is only rough, and the interpolation's noise can make it far too light.", "These masses can depend strongly on the U, and with the same U two codes differed by a quarter in one of our tests. Real carriers in such a crystal may hop as small polarons, which are left out.", "Coordinates of k are in the reciprocal axes of the conventional cell.", "The remaining notes are on the crystal's structure and ground state.", "In our tests on oxides, the gap in r²SCAN with a U missed measured ones by 0.5 eV on average, and was about as often too wide as too narrow.", "r²SCAN+U can choose the wrong magnetic order, or give one to a crystal that really has none."], "caution": "Some of these results are doubtful; see the notes after them.", "structure": {"cell": {"a": 5.735, "b": 7.336, "c": 10.97, "beta": 116}, "sites": [["Sr", "4e", 0.0174, 0.0116, 0.3027], ["Sr", "4e", 0.298, 0.6469, 0.5729], ["Mn", "4e", 0.3487, 0.2153, 0.5813], ["O", "4e", 0.1392, 0.1702, 0.1336], ["O", "4e", 0.2539, 0.1565, 0.9247], ["O", "4e", 0.2941, 0.521, 0.0741], ["O", "4e", 0.3186, 0.7675, 0.3051]], "relaxed_in": "r²SCAN+U (U = 1.7 eV on Mn)", "starting_structure": "a guess, made by putting other elements into a known structure and scaling its cell"}, "values": {"electron_mass_mₑ": 3.6, "electron_masses_by_direction_mₑ": {"along a": 1.5, "along b": 6.1, "normal to the ab plane": "over 50"}, "electron_density_of_states_mass_mₑ": 4.4, "effective_density_of_conduction_states_at_300_K_per_cm3": 2.3e+20, "conduction_bottom_at": "zone-boundary point k = (0.5, 0, −0.5)", "distance_to_the_next_conduction_band_of_its_spin_eV": 0.0, "hole_mass_mₑ": 19, "hole_masses_by_direction_mₑ": {"at 10° from a": 16, "at 10° from the normal to the ab plane": 19, "along b": 23}, "hole_density_of_states_mass_mₑ": 12, "effective_density_of_valence_states_at_300_K_per_cm3": 1.1e+21, "valence_top_at": "zone-boundary point k = (0.5, 0, 0)", "distance_to_the_next_valence_band_of_its_spin_eV": 0.0}, "ground_state": {"method": "r²SCAN+U", "program": "dft", "energy_above_hull_meV_per_atom": 163, "magnetic_order": "antiferromagnetic"}, "notes_on_the_results": {"notes": ["Electrons, whose edge lies at the zone-boundary point k = (0.5, 0, −0.5): 1.49 mₑ along a, 6.11 along b and 160 normal to the ab plane, with a harmonic mean of 3.56. Their density-of-states mass, with all bands and valleys, is 4.41 mₑ. At the edge's own wavevector, the next band of its spin lies 0.12 eV higher. Among the states within 0.1 eV of the edge, that vertical distance falls to zero.", "The gap of these bands, 1.08 eV, is well under HSE06's, 2.46, but HSE06 can overstate the gaps of such compounds, so either may be the nearer.", "The remaining notes are on the crystal's structure and ground state.", "The crystal's relaxation moved far from the starting structure.", "The crystal lies 163 meV per atom above another structure of this formula, a measured one (COD 1008125) in space group I4/mmm."], "on_the_method": {"known_error": "We have no test on magnets or on bands as narrow as its electrons' and holes', whose masses depend strongly on the functional and the U, and whose real carriers often hop as small polarons."}}, "run_times": {"this_property": ["r²SCAN+U single point with band energies, 5 runs (28 atoms, 90 k-points, spin-polarised): from 75 s (bands at 142 k-points) to 6.0 min (bands at 320 k-points) on 16 vCPUs, summing to 13 min.", "BoltzTraP2, band interpolation and Boltzmann transport (28 atoms, 12 bands, 184 irreducible k-points): 6 s on 4 vCPUs (AMD EPYC).", "Together these used 3.4 vCPU-hours."]}}